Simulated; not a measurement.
{"material": "amorphous Zn₀.₉Hf₀.₁O₀.₆₇N₀.₂₉ on GaN", "family": "amorphous insulators on GaN and silicon carbide", "design": {"channel": "GaN", "host": "Zn", "guest": "Hf", "share": 0.1, "nitrogen": 0.3}, "what": "one periodic stack of amorphous Zn₀.₉Hf₀.₁O₀.₆₇N₀.₂₉ and GaN(0001), with two interfaces", "formula": "Ga120Hf8Zn68H18N144O57", "method": "Quenched from the melt with the learned potential PET-MAD, and partly relaxed in r²SCAN with the channel's inner planes held. The barriers use this stack's line-up, HSE06 edges for the channel, and dielectric-dependent PBE0 edges for the vibrating glass. The channel is two mirrored halves, whose backs are capped with hydrogen and face each other across a gap.", "check_against_measurements": {"summary": "Barriers for holes were compared with 18 photoemission values from three groups, mostly of simple oxides on GaN. A change of insulator within one group's values was 0.63 eV off, against 1.03 eV for predicting no change, but among the metal oxides alone it was hardly better than predicting no change. Barriers for electrons failed the same check (1.6 eV off, no better than no change), and oxynitrides, the interface's own dipole and the other properties are unchecked.", "properties": {"barrier for holes": {"bar": "missed, with an error in a change of 0.63 eV, where 0.5 was allowed and predicting no change gives 1.03", "least_change_taken_as_resolved": "0.65 eV"}}, "failed": {"barrier for electrons": "an error in a change of 1.63 eV, against a bar of 0.50 and 1.60 for predicting no change"}}, "known_limit": "Against 12 measured cases on GaN and SiC, ten of this method's conduction edges were within about 0.8 eV, as often high as low. MgO's was about 3 eV too low, and that of an oxide of Al and Ti 1.5 eV too high. So a change in the barrier for electrons between insulators was no better than predicting none.", "caveats": ["By our own rule, a cell is partly crystallised if its cations' strongest Bragg peak is over half a perfect crystal's. Glassy ones have 0.15 to 0.4 of it, and some lie between.", "The hybrid's gaps of these glasses can miss those of real films by about 2 eV either way. Silica's is 9.9 eV against a measured 8.9 (Afanas'ev and Stesmans, 2000), and MgO's barriers on GaN are 2.3 eV for holes and 0.1 for electrons, against a measured 1.2 and 2.8 (Supardan and colleagues, 2019)."], "against_photoemission": "This very pair wasn't compared. In the check's ZnO on GaN, the barrier for holes is 0.71 eV below one group's measured value. Nitrogen moves the valence edge, and this design may miss by another amount.", "quench_ps": 13.8, "partly_crystallised": false, "strongest_bragg_peak_of_the_cations": 0.199, "barriers_ev": {"electrons": -0.541, "holes": -0.166}, "r2scan_gap_at_one_k_point_ev": 0.015, "largest_force_left_ev_angstrom": 0.088, "structure_from_learned_potential": {"lattice_angstrom": [[9.567, 5.524, 0.0], [-9.567, 5.524, 0.0], [0.0, 0.0, 51.39]], "sites_fractional": [["Ga", 0.0018, 0.4984, 0.546], ["Ga", 0.1676, 0.8339, 0.5458], ["Ga", 0.9984, 0.9926, 0.5487], ["Ga", 0.1661, 0.3313, 0.5386], ["Ga", 0.3318, 0.665, 0.5472], ["Ga", 0.3351, 0.1668, 0.5433], ["Ga", 0.5054, 0.498, 0.5467], ["Ga", 0.669, 0.8321, 0.5459], ["Ga", 0.5004, 0.0016, 0.5478], ["Ga", 0.6684, 0.3324, 0.5472], ["Ga", 0.8368, 0.6644, 0.5442], ["Ga", 0.8354, 0.1643, 0.5473], ["N", 0.1686, 0.6675, 0.5332], ["N", 0.3346, 0.9989, 0.5332], ["N", 0.1631, 0.1618, 0.5331], ["N", 0.3359, 0.4991, 0.5335], ["N", 0.5009, 0.833, 0.5344], ["N", 0.504, 0.3333, 0.5329], ["N", 0.6682, 0.6658, 0.5333], ["N", 0.8357, 0.9974, 0.5339], ["N", 0.6681, 0.1662, 0.5343], ["N", 0.8331, 0.4955, 0.533], ["N", 0.0026, 0.8334, 0.533], ["N", 0.9992, 0.33, 0.5324], ["Ga", 0.167, 0.6669, 0.4957], ["Ga", 0.334, 0.9988, 0.4954], ["Ga", 0.1653, 0.1637, 0.4946], ["Ga", 0.3358, 0.5022, 0.4949], ["Ga", 0.5003, 0.8339, 0.4962], ["Ga", 0.5018, 0.3342, 0.4953], ["Ga", 0.6669, 0.667, 0.4955], ["Ga", 0.834, 0.9998, 0.4961], ["Ga", 0.6665, 0.1665, 0.4962], ["Ga", 0.8328, 0.4987, 0.4954], ["Ga", 0.0007, 0.8339, 0.4954], ["Ga", 0.9976, 0.3328, 0.4945], ["N", 0.0, 0.5, 0.483], ["N", 0.1667, 0.8333, 0.483], ["N", 0.0, 0.0, 0.483], ["N", 0.1667, 0.3333, 0.483], ["N", 0.3333, 0.6667, 0.483], ["N", 0.3333, 0.1667, 0.483], ["N", 0.5, 0.5, 0.483], ["N", 0.6667, 0.8333, 0.483], ["N", 0.5, 0.0, 0.483], ["N", 0.6667, 0.3333, 0.483], ["N", 0.8333, 0.6667, 0.483], ["N", 0.8333, 0.1667, 0.483], ["Ga", 0.0, 0.5, 0.4449], ["Ga", 0.1667, 0.8333, 0.4449], ["Ga", 0.0, 0.0, 0.4449], ["Ga", 0.1667, 0.3333, 0.4449], ["Ga", 0.3333, 0.6667, 0.4449], ["Ga", 0.3333, 0.1667, 0.4449], ["Ga", 0.5, 0.5, 0.4449], ["Ga", 0.6667, 0.8333, 0.4449], ["Ga", 0.5, 0.0, 0.4449], ["Ga", 0.6667, 0.3333, 0.4449], ["Ga", 0.8333, 0.6667, 0.4449], ["Ga", 0.8333, 0.1667, 0.4449], ["N", 0.1667, 0.6667, 0.4324], ["N", 0.3333, 1.0, 0.4324], ["N", 0.1667, 0.1667, 0.4324], ["N", 0.3333, 0.5, 0.4324], ["N", 0.5, 0.8333, 0.4324], ["N", 0.5, 0.3333, 0.4324], ["N", 0.6667, 0.6667, 0.4324], ["N", 0.8333, 1.0, 0.4324], ["N", 0.6667, 0.1667, 0.4324], ["N", 0.8333, 0.5, 0.4324], ["N", 0.0, 0.8333, 0.4324], ["N", 1.0, 0.3333, 0.4324], ["Ga", 0.1667, 0.6667, 0.3944], ["Ga", 0.3333, 1.0, 0.3944], ["Ga", 0.1667, 0.1667, 0.3944], ["Ga", 0.3333, 0.5, 0.3944], ["Ga", 0.5, 0.8333, 0.3944], ["Ga", 0.5, 0.3333, 0.3944], ["Ga", 0.6667, 0.6667, 0.3944], ["Ga", 0.8333, 1.0, 0.3944], ["Ga", 0.6667, 0.1667, 0.3944], ["Ga", 0.8333, 0.5, 0.3944], ["Ga", 0.0, 0.8333, 0.3944], ["Ga", 1.0, 0.3333, 0.3944], ["N", 0.0, 0.5, 0.3819], ["N", 0.1667, 0.8333, 0.3819], ["N", 0.0, 0.0, 0.3819], ["N", 0.1667, 0.3333, 0.3819], ["N", 0.3333, 0.6667, 0.3819], ["N", 0.3333, 0.1667, 0.3819], ["N", 0.5, 0.5, 0.3819], ["N", 0.6667, 0.8333, 0.3819], ["N", 0.5, 0.0, 0.3819], ["N", 0.6667, 0.3333, 0.3819], ["N", 0.8333, 0.6667, 0.3819], ["N", 0.8333, 0.1667, 0.3819], ["Ga", 0.0, 0.5, 0.3438], ["Ga", 0.1667, 0.8333, 0.3438], ["Ga", 0.0, 0.0, 0.3438], ["Ga", 0.1667, 0.3333, 0.3438], ["Ga", 0.3333, 0.6667, 0.3438], ["Ga", 0.3333, 0.1667, 0.3438], ["Ga", 0.5, 0.5, 0.3438], ["Ga", 0.6667, 0.8333, 0.3438], ["Ga", 0.5, 0.0, 0.3438], ["Ga", 0.6667, 0.3333, 0.3438], ["Ga", 0.8333, 0.6667, 0.3438], ["Ga", 0.8333, 0.1667, 0.3438], ["N", 0.1667, 0.6667, 0.3314], ["N", 0.3333, 1.0, 0.3314], ["N", 0.1667, 0.1667, 0.3314], ["N", 0.3333, 0.5, 0.3314], ["N", 0.5, 0.8333, 0.3314], ["N", 0.5, 0.3333, 0.3314], ["N", 0.6667, 0.6667, 0.3314], ["N", 0.8333, 1.0, 0.3314], ["N", 0.6667, 0.1667, 0.3314], ["N", 0.8333, 0.5, 0.3314], ["N", 0.0, 0.8333, 0.3314], ["N", 1.0, 0.3333, 0.3314], ["H", 0.3333, 1.0, 0.3115], ["H", 0.1667, 0.1667, 0.3115], ["H", 0.3333, 0.5, 0.3115], ["H", 0.5, 0.8333, 0.3115], ["H", 0.6667, 0.6667, 0.3115], ["H", 0.6667, 0.1667, 0.3115], ["H", 0.8333, 0.5, 0.3115], ["H", 0.0, 0.8333, 0.3115], ["H", 1.0, 0.3333, 0.3115], ["Ga", 0.0026, 0.4928, 0.0014], ["Ga", 0.166, 0.83, 0.0017], ["Ga", 0.0001, 0.9957, 0.9983], ["Ga", 0.1662, 0.327, 0.9981], ["Ga", 0.3347, 0.6669, 0.9979], ["Ga", 0.3352, 0.1653, 0.9994], ["Ga", 0.5009, 0.5002, 0.9988], ["Ga", 0.6689, 0.8322, 0.001], ["Ga", 0.5, 0.9978, 0.9973], ["Ga", 0.6668, 0.3316, 0.0018], ["Ga", 0.8348, 0.6625, 0.0016], ["Ga", 0.8342, 0.1619, 0.0008], ["N", 0.1671, 0.6632, 0.0127], ["N", 0.3346, 0.9985, 0.0121], ["N", 0.1663, 0.1613, 0.0116], ["N", 0.3314, 0.4973, 0.0118], ["N", 0.5007, 0.8327, 0.012], ["N", 0.4992, 0.332, 0.0126], ["N", 0.6683, 0.6642, 0.0129], ["N", 0.8372, 0.9978, 0.0126], ["N", 0.6668, 0.1629, 0.0123], ["N", 0.8364, 0.4968, 0.0131], ["N", 0.9995, 0.8318, 0.0128], ["N", 0.0012, 0.3267, 0.013], ["Ga", 0.1676, 0.6662, 0.0505], ["Ga", 0.3346, 0.0006, 0.0501], ["Ga", 0.1666, 0.1662, 0.0498], ["Ga", 0.3329, 0.4998, 0.0496], ["Ga", 0.4994, 0.8333, 0.0499], ["Ga", 0.4993, 0.3335, 0.0504], ["Ga", 0.6661, 0.6659, 0.0506], ["Ga", 0.8344, 0.9997, 0.0505], ["Ga", 0.6662, 0.1652, 0.0503], ["Ga", 0.834, 0.4997, 0.0509], ["Ga", 0.0, 0.834, 0.0506], ["Ga", 0.0008, 0.3322, 0.0506], ["N", 0.0, 0.5, 0.063], ["N", 0.1667, 0.8333, 0.063], ["N", 0.0, 0.0, 0.063], ["N", 0.1667, 0.3333, 0.063], ["N", 0.3333, 0.6667, 0.063], ["N", 0.3333, 0.1667, 0.063], ["N", 0.5, 0.5, 0.063], ["N", 0.6667, 0.8333, 0.063], ["N", 0.5, 0.0, 0.063], ["N", 0.6667, 0.3333, 0.063], ["N", 0.8333, 0.6667, 0.063], ["N", 0.8333, 0.1667, 0.063], ["Ga", 0.0, 0.5, 0.1011], ["Ga", 0.1667, 0.8333, 0.1011], ["Ga", 0.0, 0.0, 0.1011], ["Ga", 0.1667, 0.3333, 0.1011], ["Ga", 0.3333, 0.6667, 0.1011], ["Ga", 0.3333, 0.1667, 0.1011], ["Ga", 0.5, 0.5, 0.1011], ["Ga", 0.6667, 0.8333, 0.1011], ["Ga", 0.5, 0.0, 0.1011], ["Ga", 0.6667, 0.3333, 0.1011], ["Ga", 0.8333, 0.6667, 0.1011], ["Ga", 0.8333, 0.1667, 0.1011], ["N", 0.1667, 0.6667, 0.1135], ["N", 0.3333, 1.0, 0.1135], ["N", 0.1667, 0.1667, 0.1135], ["N", 0.3333, 0.5, 0.1135], ["N", 0.5, 0.8333, 0.1135], ["N", 0.5, 0.3333, 0.1135], ["N", 0.6667, 0.6667, 0.1135], ["N", 0.8333, 1.0, 0.1135], ["N", 0.6667, 0.1667, 0.1135], ["N", 0.8333, 0.5, 0.1135], ["N", 0.0, 0.8333, 0.1135], ["N", 1.0, 0.3333, 0.1135], ["Ga", 0.1667, 0.6667, 0.1516], ["Ga", 0.3333, 1.0, 0.1516], ["Ga", 0.1667, 0.1667, 0.1516], ["Ga", 0.3333, 0.5, 0.1516], ["Ga", 0.5, 0.8333, 0.1516], ["Ga", 0.5, 0.3333, 0.1516], ["Ga", 0.6667, 0.6667, 0.1516], ["Ga", 0.8333, 1.0, 0.1516], ["Ga", 0.6667, 0.1667, 0.1516], ["Ga", 0.8333, 0.5, 0.1516], ["Ga", 0.0, 0.8333, 0.1516], ["Ga", 1.0, 0.3333, 0.1516], ["N", 0.0, 0.5, 0.1641], ["N", 0.1667, 0.8333, 0.1641], ["N", 0.0, 0.0, 0.1641], ["N", 0.1667, 0.3333, 0.1641], ["N", 0.3333, 0.6667, 0.1641], ["N", 0.3333, 0.1667, 0.1641], ["N", 0.5, 0.5, 0.1641], ["N", 0.6667, 0.8333, 0.1641], ["N", 0.5, 0.0, 0.1641], ["N", 0.6667, 0.3333, 0.1641], ["N", 0.8333, 0.6667, 0.1641], ["N", 0.8333, 0.1667, 0.1641], ["Ga", 0.0, 0.5, 0.2022], ["Ga", 0.1667, 0.8333, 0.2022], ["Ga", 0.0, 0.0, 0.2022], ["Ga", 0.1667, 0.3333, 0.2022], ["Ga", 0.3333, 0.6667, 0.2022], ["Ga", 0.3333, 0.1667, 0.2022], ["Ga", 0.5, 0.5, 0.2022], ["Ga", 0.6667, 0.8333, 0.2022], ["Ga", 0.5, 0.0, 0.2022], ["Ga", 0.6667, 0.3333, 0.2022], ["Ga", 0.8333, 0.6667, 0.2022], ["Ga", 0.8333, 0.1667, 0.2022], ["N", 0.1667, 0.6667, 0.2146], ["N", 0.3333, 1.0, 0.2146], ["N", 0.1667, 0.1667, 0.2146], ["N", 0.3333, 0.5, 0.2146], ["N", 0.5, 0.8333, 0.2146], ["N", 0.5, 0.3333, 0.2146], ["N", 0.6667, 0.6667, 0.2146], ["N", 0.8333, 1.0, 0.2146], ["N", 0.6667, 0.1667, 0.2146], ["N", 0.8333, 0.5, 0.2146], ["N", 0.0, 0.8333, 0.2146], ["N", 1.0, 0.3333, 0.2146], ["H", 0.3333, 1.0, 0.2345], ["H", 0.1667, 0.1667, 0.2345], ["H", 0.3333, 0.5, 0.2345], ["H", 0.5, 0.8333, 0.2345], ["H", 0.6667, 0.6667, 0.2345], ["H", 0.6667, 0.1667, 0.2345], ["H", 0.8333, 0.5, 0.2345], ["H", 0.0, 0.8333, 0.2345], ["H", 1.0, 0.3333, 0.2345], ["O", 0.0327, 0.5037, 0.7444], ["O", 0.5601, 0.5003, 0.7972], ["Zn", 0.4243, 0.0791, 0.6535], ["O", 0.0563, 0.5225, 0.8601], ["N", 0.8229, 0.9313, 0.8612], ["Zn", 0.33, 0.9927, 0.9484], ["Zn", 0.7849, 0.2082, 0.6645], ["Hf", 0.0804, 0.4011, 0.8369], ["Zn", 0.9477, 0.6044, 0.755], ["O", 0.9682, 0.7078, 0.8276], ["Zn", 0.3668, 0.4631, 0.7955], ["Zn", 0.3885, 0.6948, 0.7291], ["Zn", 0.7068, 0.4994, 0.7768], ["Hf", 0.9793, 0.5075, 0.6613], ["Zn", 0.5331, 0.8743, 0.6673], ["O", 0.8472, 0.6614, 0.5799], ["O", 0.4567, 0.3271, 0.8543], ["Zn", 0.7177, 0.8612, 0.891], ["N", 0.021, 0.253, 0.7217], ["O", 0.2836, 0.9913, 0.6835], ["Zn", 0.2446, 0.1922, 0.8424], ["O", 0.324, 0.2447, 0.8068], ["Zn", 0.9399, 0.3721, 0.7173], ["O", 0.8442, 0.6581, 0.9651], ["Zn", 0.6187, 0.8937, 0.7746], ["Zn", 0.0638, 0.219, 0.6885], ["Zn", 0.5069, 0.1731, 0.7543], ["Hf", 0.9985, 0.8164, 0.9409], ["N", 0.2298, 0.013, 0.8528], ["Zn", 0.5012, 0.8292, 0.9475], ["Hf", 0.2689, 0.8949, 0.7574], ["O", 0.2909, 0.7935, 0.7263], ["O", 0.1754, 0.9516, 0.922], ["N", 0.9184, 0.1377, 0.6616], ["Zn", 0.3109, 0.5715, 0.6698], ["O", 0.1724, 0.8405, 0.5827], ["Zn", 0.6719, 0.3809, 0.6964], ["Zn", 0.7353, 0.9565, 0.8338], ["Zn", 0.8008, 0.9917, 0.9405], ["Zn", 0.0136, 0.6548, 0.5949], ["O", 0.8276, 0.9496, 0.7587], ["Zn", 0.9715, 0.7695, 0.7103], ["N", 0.8406, 0.1629, 0.584], ["Zn", 0.0559, 0.3958, 0.7731], ["Zn", 0.4958, 0.6575, 0.5926], ["O", 0.9793, 0.9178, 0.656], ["Zn", 0.455, 0.9585, 0.8039], ["Zn", 0.1798, 0.0153, 0.5999], ["Zn", 0.7508, 0.5852, 0.9042], ["O", 0.9643, 0.1444, 0.9148], ["Zn", 0.1798, 0.1647, 0.9442], ["O", 0.6716, 0.3395, 0.9657], ["Zn", 0.6006, 0.0785, 0.7055], ["N", 0.5049, 0.508, 0.9619], ["Zn", 0.3103, 0.2969, 0.6405], ["N", 0.2972, 0.0946, 0.7494], ["O", 0.5822, 0.0725, 0.6632], ["Zn", 0.2406, 0.6629, 0.8071], ["O", 0.6533, 0.8073, 0.6539], ["N", 0.4959, 0.0052, 0.5858], ["O", 0.3391, 0.5292, 0.7081], ["O", 0.6202, 0.2926, 0.7808], ["Zn", 0.3378, 0.8273, 0.5929], ["O", 0.1544, 0.8242, 0.9656], ["O", 0.753, 0.4101, 0.8228], ["N", 0.0454, 0.8015, 0.7454], ["O", 0.8168, 0.3159, 0.9253], ["O", 0.6067, 0.4974, 0.6858], ["O", 0.0221, 0.6867, 0.6834], ["O", 0.5289, 0.1416, 0.8231], ["Zn", 0.6131, 0.6068, 0.6541], ["Zn", 0.7031, 0.8397, 0.7273], ["O", 0.6707, 0.8297, 0.5834], ["Zn", 0.4125, 0.4191, 0.6909], ["Zn", 0.5668, 0.0135, 0.9025], ["N", 0.5006, 0.0033, 0.9599], ["O", 0.0443, 0.4971, 0.8035], ["Zn", 0.173, 0.0419, 0.6609], ["O", 0.8141, 0.762, 0.9188], ["Zn", 0.0341, 0.2897, 0.6381], ["O", 0.8451, 0.8398, 0.7053], ["O", 0.2623, 0.2191, 0.9061], ["O", 0.7525, 0.6535, 0.6272], ["N", 0.2561, 0.8347, 0.7977], ["Zn", 0.1508, 0.8627, 0.8284], ["O", 0.2497, 0.2272, 0.6842], ["Zn", 0.846, 0.4847, 0.9492], ["O", 0.6626, 0.3324, 0.5848], ["Zn", 0.3186, 0.121, 0.712], ["O", 0.8351, 0.1553, 0.9641], ["N", 0.1599, 0.3164, 0.9608], ["O", 0.0103, 0.643, 0.9255], ["O", 0.8871, 0.2436, 0.8303], ["N", 0.3168, 0.1255, 0.6304], ["Zn", 0.6664, 0.0066, 0.5924], ["N", 0.0021, 0.9834, 0.586], ["N", 0.6267, 0.9019, 0.917], ["N", 0.5073, 0.4963, 0.5837], ["O", 0.5953, 0.4097, 0.9146], ["Hf", 0.8238, 0.9364, 0.6734], ["N", 0.5229, 0.1391, 0.889], ["O", 0.6827, 0.8376, 0.9652], ["O", 0.8241, 0.4951, 0.8836], ["Zn", 0.9177, 0.5718, 0.8015], ["O", 0.5478, 0.7493, 0.7496], ["Zn", 0.4798, 0.1641, 0.5976], ["O", 0.342, 0.1686, 0.9625], ["Zn", 0.2545, 0.2127, 0.7698], ["O", 0.3297, 0.1767, 0.5787], ["O", 0.4845, 0.9855, 0.7614], ["N", 0.2212, 0.3689, 0.7691], ["Zn", 0.1811, 0.3266, 0.8958], ["Zn", 0.6787, 0.5121, 0.5978], ["O", 0.2797, 0.5276, 0.8213], ["Zn", 0.8875, 0.5506, 0.8498], ["Zn", 0.2296, 0.7963, 0.6908], ["Zn", 0.6967, 0.3061, 0.8966], ["Hf", 0.7398, 0.215, 0.8049], ["Zn", 0.5106, 0.3483, 0.9495], ["Zn", 0.9347, 0.7383, 0.6459], ["Zn", 0.9135, 0.1414, 0.7494], ["Zn", 0.2003, 0.0169, 0.8884], ["Zn", 0.6675, 0.1722, 0.9503], ["Zn", 0.9459, 0.882, 0.7567], ["N", 0.0054, 0.4891, 0.5818], ["N", 0.332, 0.6696, 0.9605], ["Zn", 0.1618, 0.6548, 0.9493], ["Zn", 0.8422, 0.3305, 0.597], ["Zn", 0.9496, 0.1001, 0.8769], ["N", 0.1648, 0.3171, 0.61], ["O", 0.4077, 0.4871, 0.652], ["O", 0.341, 0.7545, 0.6677], ["Zn", 0.8349, 0.8155, 0.5984], ["Zn", 0.6718, 0.6697, 0.9511], ["Zn", 0.9987, 0.1489, 0.5953], ["Zn", 0.0131, 0.5253, 0.8969], ["N", 0.3287, 0.6568, 0.5845], ["Zn", 0.4312, 0.0852, 0.8564], ["N", 0.8308, 0.3699, 0.6884], ["Zn", 0.4486, 0.2837, 0.8914], ["Zn", 0.1651, 0.4837, 0.5952], ["O", 0.0033, 0.4721, 0.9651], ["O", 0.1199, 0.4424, 0.9113], ["O", 0.124, 0.2649, 0.859], ["O", 0.8551, 0.235, 0.7736], ["Zn", 0.2073, 0.3935, 0.7329], ["Hf", 0.9953, 0.3065, 0.9399], ["Zn", 0.3296, 0.4969, 0.9541], ["N", 0.6457, 0.9877, 0.8065], ["Zn", 0.3312, 0.3441, 0.5928], ["O", 0.8757, 0.3482, 0.6346], ["O", 0.0019, 0.9813, 0.9612], ["O", 0.5417, 0.2041, 0.715], ["Hf", 0.5317, 0.3323, 0.8188], ["O", 0.0235, 0.6479, 0.6321], ["O", 0.116, 0.4458, 0.6652], ["O", 0.6693, 0.9548, 0.7005]]}, "structure_after_r2scan": {"lattice_angstrom": [[9.567, 5.524, 0.0], [-9.567, 5.524, 0.0], [0.0, 0.0, 51.39]], "sites_fractional": [["Ga", 0.0021, 0.501, 0.5464], ["Ga", 0.1668, 0.8356, 0.5462], ["Ga", 0.9973, 0.9943, 0.549], ["Ga", 0.1657, 0.333, 0.5389], ["Ga", 0.3314, 0.6666, 0.5476], ["Ga", 0.3341, 0.1676, 0.5436], ["Ga", 0.5019, 0.4975, 0.5475], ["Ga", 0.6677, 0.8326, 0.5459], ["Ga", 0.5003, 0.0014, 0.5475], ["Ga", 0.6691, 0.3356, 0.5465], ["Ga", 0.8355, 0.666, 0.5445], ["Ga", 0.8346, 0.166, 0.5475], ["N", 0.1685, 0.6695, 0.5335], ["N", 0.3343, 0.0, 0.5333], ["N", 0.163, 0.1631, 0.5334], ["N", 0.3352, 0.5009, 0.5336], ["N", 0.5003, 0.8336, 0.5343], ["N", 0.5028, 0.3343, 0.5331], ["N", 0.6662, 0.6655, 0.5336], ["N", 0.8348, 0.9989, 0.5341], ["N", 0.6676, 0.1677, 0.5342], ["N", 0.8339, 0.4984, 0.5331], ["N", 0.0017, 0.8348, 0.5333], ["N", 0.9984, 0.3319, 0.5327], ["Ga", 0.1671, 0.6674, 0.4958], ["Ga", 0.3338, 0.9989, 0.4955], ["Ga", 0.1653, 0.1639, 0.4949], ["Ga", 0.3358, 0.5026, 0.4951], ["Ga", 0.5001, 0.8338, 0.4961], ["Ga", 0.5016, 0.3344, 0.4954], ["Ga", 0.6666, 0.6668, 0.4957], ["Ga", 0.8338, 1.0, 0.4962], ["Ga", 0.6664, 0.1667, 0.4961], ["Ga", 0.8331, 0.4994, 0.4955], ["Ga", 0.0006, 0.834, 0.4956], ["Ga", 0.9975, 0.333, 0.4948], ["N", 0.0, 0.5, 0.483], ["N", 0.1667, 0.8333, 0.483], ["N", 0.0, 0.0, 0.483], ["N", 0.1667, 0.3333, 0.483], ["N", 0.3333, 0.6667, 0.483], ["N", 0.3333, 0.1667, 0.483], ["N", 0.5, 0.5, 0.483], ["N", 0.6667, 0.8333, 0.483], ["N", 0.5, 0.0, 0.483], ["N", 0.6667, 0.3333, 0.483], ["N", 0.8333, 0.6667, 0.483], ["N", 0.8333, 0.1667, 0.483], ["Ga", 0.0, 0.5, 0.4449], ["Ga", 0.1667, 0.8333, 0.4449], ["Ga", 0.0, 0.0, 0.4449], ["Ga", 0.1667, 0.3333, 0.4449], ["Ga", 0.3333, 0.6667, 0.4449], ["Ga", 0.3333, 0.1667, 0.4449], ["Ga", 0.5, 0.5, 0.4449], ["Ga", 0.6667, 0.8333, 0.4449], ["Ga", 0.5, 0.0, 0.4449], ["Ga", 0.6667, 0.3333, 0.4449], ["Ga", 0.8333, 0.6667, 0.4449], ["Ga", 0.8333, 0.1667, 0.4449], ["N", 0.1667, 0.6667, 0.4324], ["N", 0.3333, 1.0, 0.4324], ["N", 0.1667, 0.1667, 0.4324], ["N", 0.3333, 0.5, 0.4324], ["N", 0.5, 0.8333, 0.4324], ["N", 0.5, 0.3333, 0.4324], ["N", 0.6667, 0.6667, 0.4324], ["N", 0.8333, 1.0, 0.4324], ["N", 0.6667, 0.1667, 0.4324], ["N", 0.8333, 0.5, 0.4324], ["N", 0.0, 0.8333, 0.4324], ["N", 1.0, 0.3333, 0.4324], ["Ga", 0.1667, 0.6667, 0.3944], ["Ga", 0.3333, 1.0, 0.3944], ["Ga", 0.1667, 0.1667, 0.3944], ["Ga", 0.3333, 0.5, 0.3944], ["Ga", 0.5, 0.8333, 0.3944], ["Ga", 0.5, 0.3333, 0.3944], ["Ga", 0.6667, 0.6667, 0.3944], ["Ga", 0.8333, 1.0, 0.3944], ["Ga", 0.6667, 0.1667, 0.3944], ["Ga", 0.8333, 0.5, 0.3944], ["Ga", 0.0, 0.8333, 0.3944], ["Ga", 1.0, 0.3333, 0.3944], ["N", 0.0, 0.5, 0.3819], ["N", 0.1667, 0.8333, 0.3819], ["N", 0.0, 0.0, 0.3819], ["N", 0.1667, 0.3333, 0.3819], ["N", 0.3333, 0.6667, 0.3819], ["N", 0.3333, 0.1667, 0.3819], ["N", 0.5, 0.5, 0.3819], ["N", 0.6667, 0.8333, 0.3819], ["N", 0.5, 0.0, 0.3819], ["N", 0.6667, 0.3333, 0.3819], ["N", 0.8333, 0.6667, 0.3819], ["N", 0.8333, 0.1667, 0.3819], ["Ga", 0.0, 0.5, 0.3438], ["Ga", 0.1667, 0.8333, 0.3438], ["Ga", 0.0, 0.0, 0.3438], ["Ga", 0.1667, 0.3333, 0.3438], ["Ga", 0.3333, 0.6667, 0.3438], ["Ga", 0.3333, 0.1667, 0.3438], ["Ga", 0.5, 0.5, 0.3438], ["Ga", 0.6667, 0.8333, 0.3438], ["Ga", 0.5, 0.0, 0.3438], ["Ga", 0.6667, 0.3333, 0.3438], ["Ga", 0.8333, 0.6667, 0.3438], ["Ga", 0.8333, 0.1667, 0.3438], ["N", 0.1667, 0.6667, 0.3314], ["N", 0.3333, 1.0, 0.3314], ["N", 0.1667, 0.1667, 0.3314], ["N", 0.3333, 0.5, 0.3314], ["N", 0.5, 0.8333, 0.3314], ["N", 0.5, 0.3333, 0.3314], ["N", 0.6667, 0.6667, 0.3314], ["N", 0.8333, 1.0, 0.3314], ["N", 0.6667, 0.1667, 0.3314], ["N", 0.8333, 0.5, 0.3314], ["N", 0.0, 0.8333, 0.3314], ["N", 1.0, 0.3333, 0.3314], ["H", 0.3333, 1.0, 0.3115], ["H", 0.1667, 0.1667, 0.3115], ["H", 0.3333, 0.5, 0.3115], ["H", 0.5, 0.8333, 0.3115], ["H", 0.6667, 0.6667, 0.3115], ["H", 0.6667, 0.1667, 0.3115], ["H", 0.8333, 0.5, 0.3115], ["H", 0.0, 0.8333, 0.3115], ["H", 1.0, 0.3333, 0.3115], ["Ga", 0.0007, 0.4965, 0.0015], ["Ga", 0.1642, 0.8336, 0.0017], ["Ga", 0.9987, 0.9993, 0.9986], ["Ga", 0.1639, 0.3305, 0.9984], ["Ga", 0.3334, 0.6703, 0.9982], ["Ga", 0.3336, 0.1689, 0.9997], ["Ga", 0.4991, 0.5036, 0.9993], ["Ga", 0.6679, 0.8361, 0.001], ["Ga", 0.4984, 0.0008, 0.9976], ["Ga", 0.6653, 0.3351, 0.0019], ["Ga", 0.8337, 0.6663, 0.0015], ["Ga", 0.8331, 0.1662, 0.001], ["N", 0.166, 0.6669, 0.0126], ["N", 0.3334, 0.0017, 0.012], ["N", 0.1651, 0.1648, 0.0117], ["N", 0.33, 0.5008, 0.0119], ["N", 0.4997, 0.8361, 0.012], ["N", 0.4979, 0.3352, 0.0127], ["N", 0.6675, 0.6681, 0.0128], ["N", 0.836, 0.0016, 0.0126], ["N", 0.6652, 0.166, 0.0122], ["N", 0.835, 0.5005, 0.0131], ["N", 0.9982, 0.835, 0.0129], ["N", 0.9998, 0.3307, 0.0131], ["Ga", 0.1674, 0.6666, 0.0505], ["Ga", 0.3344, 0.0009, 0.0502], ["Ga", 0.1663, 0.1666, 0.0499], ["Ga", 0.3325, 0.5001, 0.0498], ["Ga", 0.4993, 0.8337, 0.05], ["Ga", 0.4991, 0.3338, 0.0505], ["Ga", 0.6662, 0.6665, 0.0506], ["Ga", 0.8342, 0.0002, 0.0505], ["Ga", 0.6659, 0.1657, 0.0503], ["Ga", 0.8338, 0.5002, 0.0509], ["Ga", 0.9998, 0.8342, 0.0507], ["Ga", 0.0006, 0.3328, 0.0507], ["N", 0.0, 0.5, 0.063], ["N", 0.1667, 0.8333, 0.063], ["N", 0.0, 0.0, 0.063], ["N", 0.1667, 0.3333, 0.063], ["N", 0.3333, 0.6667, 0.063], ["N", 0.3333, 0.1667, 0.063], ["N", 0.5, 0.5, 0.063], ["N", 0.6667, 0.8333, 0.063], ["N", 0.5, 0.0, 0.063], ["N", 0.6667, 0.3333, 0.063], ["N", 0.8333, 0.6667, 0.063], ["N", 0.8333, 0.1667, 0.063], ["Ga", 0.0, 0.5, 0.1011], ["Ga", 0.1667, 0.8333, 0.1011], ["Ga", 0.0, 0.0, 0.1011], ["Ga", 0.1667, 0.3333, 0.1011], ["Ga", 0.3333, 0.6667, 0.1011], ["Ga", 0.3333, 0.1667, 0.1011], ["Ga", 0.5, 0.5, 0.1011], ["Ga", 0.6667, 0.8333, 0.1011], ["Ga", 0.5, 0.0, 0.1011], ["Ga", 0.6667, 0.3333, 0.1011], ["Ga", 0.8333, 0.6667, 0.1011], ["Ga", 0.8333, 0.1667, 0.1011], ["N", 0.1667, 0.6667, 0.1135], ["N", 0.3333, 1.0, 0.1135], ["N", 0.1667, 0.1667, 0.1135], ["N", 0.3333, 0.5, 0.1135], ["N", 0.5, 0.8333, 0.1135], ["N", 0.5, 0.3333, 0.1135], ["N", 0.6667, 0.6667, 0.1135], ["N", 0.8333, 1.0, 0.1135], ["N", 0.6667, 0.1667, 0.1135], ["N", 0.8333, 0.5, 0.1135], ["N", 0.0, 0.8333, 0.1135], ["N", 1.0, 0.3333, 0.1135], ["Ga", 0.1667, 0.6667, 0.1516], ["Ga", 0.3333, 1.0, 0.1516], ["Ga", 0.1667, 0.1667, 0.1516], ["Ga", 0.3333, 0.5, 0.1516], ["Ga", 0.5, 0.8333, 0.1516], ["Ga", 0.5, 0.3333, 0.1516], ["Ga", 0.6667, 0.6667, 0.1516], ["Ga", 0.8333, 1.0, 0.1516], ["Ga", 0.6667, 0.1667, 0.1516], ["Ga", 0.8333, 0.5, 0.1516], ["Ga", 0.0, 0.8333, 0.1516], ["Ga", 1.0, 0.3333, 0.1516], ["N", 0.0, 0.5, 0.1641], ["N", 0.1667, 0.8333, 0.1641], ["N", 0.0, 0.0, 0.1641], ["N", 0.1667, 0.3333, 0.1641], ["N", 0.3333, 0.6667, 0.1641], ["N", 0.3333, 0.1667, 0.1641], ["N", 0.5, 0.5, 0.1641], ["N", 0.6667, 0.8333, 0.1641], ["N", 0.5, 0.0, 0.1641], ["N", 0.6667, 0.3333, 0.1641], ["N", 0.8333, 0.6667, 0.1641], ["N", 0.8333, 0.1667, 0.1641], ["Ga", 0.0, 0.5, 0.2022], ["Ga", 0.1667, 0.8333, 0.2022], ["Ga", 0.0, 0.0, 0.2022], ["Ga", 0.1667, 0.3333, 0.2022], ["Ga", 0.3333, 0.6667, 0.2022], ["Ga", 0.3333, 0.1667, 0.2022], ["Ga", 0.5, 0.5, 0.2022], ["Ga", 0.6667, 0.8333, 0.2022], ["Ga", 0.5, 0.0, 0.2022], ["Ga", 0.6667, 0.3333, 0.2022], ["Ga", 0.8333, 0.6667, 0.2022], ["Ga", 0.8333, 0.1667, 0.2022], ["N", 0.1667, 0.6667, 0.2146], ["N", 0.3333, 1.0, 0.2146], ["N", 0.1667, 0.1667, 0.2146], ["N", 0.3333, 0.5, 0.2146], ["N", 0.5, 0.8333, 0.2146], ["N", 0.5, 0.3333, 0.2146], ["N", 0.6667, 0.6667, 0.2146], ["N", 0.8333, 1.0, 0.2146], ["N", 0.6667, 0.1667, 0.2146], ["N", 0.8333, 0.5, 0.2146], ["N", 0.0, 0.8333, 0.2146], ["N", 1.0, 0.3333, 0.2146], ["H", 0.3333, 1.0, 0.2345], ["H", 0.1667, 0.1667, 0.2345], ["H", 0.3333, 0.5, 0.2345], ["H", 0.5, 0.8333, 0.2345], ["H", 0.6667, 0.6667, 0.2345], ["H", 0.6667, 0.1667, 0.2345], ["H", 0.8333, 0.5, 0.2345], ["H", 0.0, 0.8333, 0.2345], ["H", 1.0, 0.3333, 0.2345], ["O", 0.0173, 0.5361, 0.7448], ["O", 0.5428, 0.5277, 0.796], ["Zn", 0.4072, 0.1007, 0.6533], ["O", 0.0537, 0.5471, 0.8601], ["N", 0.7958, 0.9596, 0.8631], ["Zn", 0.3259, 0.0002, 0.9481], ["Zn", 0.7675, 0.2237, 0.6649], ["Hf", 0.068, 0.4246, 0.8359], ["Zn", 0.9255, 0.6334, 0.755], ["O", 0.9517, 0.7289, 0.8291], ["Zn", 0.3508, 0.4893, 0.7946], ["Zn", 0.3787, 0.73, 0.7292], ["Zn", 0.6885, 0.5302, 0.7751], ["Hf", 0.966, 0.5205, 0.6609], ["Zn", 0.5164, 0.8944, 0.6666], ["O", 0.8426, 0.6653, 0.5803], ["O", 0.4454, 0.3483, 0.8544], ["Zn", 0.7261, 0.8657, 0.8944], ["N", 0.0094, 0.2852, 0.7227], ["O", 0.2629, 0.0121, 0.684], ["Zn", 0.2323, 0.2142, 0.8419], ["O", 0.3066, 0.2762, 0.8067], ["Zn", 0.9258, 0.4041, 0.7178], ["O", 0.8409, 0.6657, 0.9649], ["Zn", 0.6038, 0.9241, 0.7749], ["Zn", 0.056, 0.2496, 0.6895], ["Zn", 0.4923, 0.2028, 0.7541], ["Hf", 0.9968, 0.8256, 0.9408], ["N", 0.2153, 0.036, 0.853], ["Zn", 0.4976, 0.8357, 0.947], ["Hf", 0.2509, 0.9228, 0.7568], ["O", 0.2767, 0.8228, 0.726], ["O", 0.1722, 0.966, 0.9221], ["N", 0.9044, 0.1558, 0.6642], ["Zn", 0.2977, 0.5954, 0.669], ["O", 0.1705, 0.8457, 0.5831], ["Zn", 0.6587, 0.4053, 0.696], ["Zn", 0.7117, 0.9854, 0.835], ["Zn", 0.8, 0.0039, 0.9414], ["Zn", 0.0096, 0.6606, 0.5951], ["O", 0.811, 0.9782, 0.7594], ["Zn", 0.9568, 0.7894, 0.7096], ["N", 0.8397, 0.1683, 0.5844], ["Zn", 0.0351, 0.4257, 0.7731], ["Zn", 0.4939, 0.658, 0.5935], ["O", 0.9533, 0.9255, 0.6575], ["Zn", 0.4363, 0.9853, 0.8029], ["Zn", 0.1776, 0.0214, 0.6008], ["Zn", 0.7417, 0.5913, 0.9043], ["O", 0.9577, 0.1543, 0.915], ["Zn", 0.1767, 0.1737, 0.9442], ["O", 0.6671, 0.3448, 0.9659], ["Zn", 0.5788, 0.0982, 0.7055], ["N", 0.5013, 0.5136, 0.9624], ["Zn", 0.2859, 0.3129, 0.6436], ["N", 0.2813, 0.123, 0.7494], ["O", 0.5636, 0.0927, 0.6637], ["Zn", 0.2202, 0.6886, 0.8061], ["O", 0.6375, 0.8268, 0.6538], ["N", 0.4968, 0.0044, 0.5857], ["O", 0.3281, 0.5615, 0.7086], ["O", 0.6051, 0.3232, 0.7809], ["Zn", 0.3338, 0.83, 0.5931], ["O", 0.1507, 0.8312, 0.9656], ["O", 0.7363, 0.4358, 0.8234], ["N", 0.0302, 0.829, 0.7449], ["O", 0.8101, 0.3229, 0.9253], ["O", 0.598, 0.5288, 0.6874], ["O", 0.0022, 0.7007, 0.6831], ["O", 0.51, 0.169, 0.8218], ["Zn", 0.5992, 0.6262, 0.6538], ["Zn", 0.6841, 0.8607, 0.7284], ["O", 0.6678, 0.8304, 0.5832], ["Zn", 0.4035, 0.4505, 0.6921], ["Zn", 0.5639, 0.0254, 0.9009], ["N", 0.4963, 0.0089, 0.9599], ["O", 0.0246, 0.5227, 0.8042], ["Zn", 0.1472, 0.0474, 0.66], ["O", 0.8083, 0.7719, 0.918], ["Zn", 0.0168, 0.2978, 0.6385], ["O", 0.8311, 0.8654, 0.7074], ["O", 0.2583, 0.2366, 0.9065], ["O", 0.7382, 0.6612, 0.6274], ["N", 0.2362, 0.8617, 0.7972], ["Zn", 0.1345, 0.8851, 0.8282], ["O", 0.2411, 0.2587, 0.6858], ["Zn", 0.8409, 0.4915, 0.9489], ["O", 0.6656, 0.3409, 0.5841], ["Zn", 0.3009, 0.148, 0.7116], ["O", 0.8326, 0.165, 0.9645], ["N", 0.1546, 0.3233, 0.9612], ["O", 0.0083, 0.6541, 0.9256], ["O", 0.8712, 0.2695, 0.8308], ["N", 0.2899, 0.14, 0.6322], ["Zn", 0.6677, 0.0064, 0.5926], ["N", 0.9999, 0.9888, 0.5864], ["N", 0.625, 0.9187, 0.9174], ["N", 0.4982, 0.4926, 0.5845], ["O", 0.5887, 0.4175, 0.915], ["Hf", 0.8037, 0.9526, 0.6747], ["N", 0.5144, 0.1488, 0.8881], ["O", 0.6789, 0.8442, 0.9651], ["O", 0.8184, 0.504, 0.8841], ["Zn", 0.8948, 0.597, 0.8017], ["O", 0.5302, 0.7724, 0.7511], ["Zn", 0.492, 0.1705, 0.5936], ["O", 0.3386, 0.1744, 0.9627], ["Zn", 0.2344, 0.2379, 0.7695], ["O", 0.3315, 0.1761, 0.5794], ["O", 0.469, 0.0139, 0.7616], ["N", 0.1957, 0.3909, 0.7691], ["Zn", 0.1783, 0.3433, 0.8952], ["Zn", 0.6738, 0.5182, 0.598], ["O", 0.265, 0.5543, 0.8199], ["Zn", 0.8779, 0.5676, 0.8503], ["Zn", 0.2123, 0.8182, 0.6903], ["Zn", 0.6906, 0.314, 0.896], ["Hf", 0.7243, 0.2431, 0.805], ["Zn", 0.5054, 0.3524, 0.9496], ["Zn", 0.9174, 0.7484, 0.647], ["Zn", 0.8993, 0.169, 0.75], ["Zn", 0.1927, 0.0359, 0.8888], ["Zn", 0.6637, 0.1789, 0.9498], ["Zn", 0.9315, 0.9136, 0.7547], ["N", 0.0061, 0.4957, 0.5824], ["N", 0.3312, 0.6777, 0.9606], ["Zn", 0.1587, 0.6613, 0.9494], ["Zn", 0.8401, 0.3365, 0.5967], ["Zn", 0.9399, 0.1288, 0.8761], ["N", 0.1584, 0.3243, 0.6122], ["O", 0.3955, 0.5091, 0.6529], ["O", 0.3234, 0.7765, 0.6669], ["Zn", 0.832, 0.8208, 0.5985], ["Zn", 0.6681, 0.6756, 0.9517], ["Zn", 0.9988, 0.1558, 0.596], ["Zn", 0.0119, 0.5422, 0.8965], ["N", 0.3283, 0.6605, 0.5851], ["Zn", 0.4194, 0.1062, 0.8553], ["N", 0.8149, 0.3874, 0.6881], ["Zn", 0.4434, 0.2991, 0.8908], ["Zn", 0.1646, 0.4894, 0.5961], ["O", 0.9994, 0.4806, 0.9652], ["O", 0.1163, 0.4567, 0.9118], ["O", 0.1114, 0.2879, 0.8589], ["O", 0.8368, 0.2621, 0.7737], ["Zn", 0.1973, 0.4305, 0.733], ["Hf", 0.9907, 0.3165, 0.9396], ["Zn", 0.3256, 0.501, 0.954], ["N", 0.6283, 0.0166, 0.8071], ["Zn", 0.326, 0.3361, 0.5956], ["O", 0.8639, 0.3607, 0.6346], ["O", 0.9974, 0.9869, 0.9616], ["O", 0.5253, 0.2283, 0.7149], ["Hf", 0.5173, 0.3607, 0.818], ["O", 0.0116, 0.6637, 0.6323], ["O", 0.1027, 0.4593, 0.6663], ["O", 0.6458, 0.9711, 0.7011]]}, "definitions": "The barrier for holes is the channel's valence edge less the insulator's, and that for electrons is the insulator's conduction edge less the channel's. By our own rule, the glass's valence edge passes over one filled level for every 20 anions, which in oxides usually puts it 0.2 to 0.7 eV under the highest, and with nitrogen can put it further. Its conduction edge passes over up to as many empty levels that are spread over fewer than ten atoms.", "run_times": ["r²SCAN and HSE06 on the channel's crystal (4 atoms): 11 s on 16 vCPUs (Intel Xeon).", "melt, quench and vibrations of the glass with PET-MAD, 6 runs (137 atoms): 4,224 to 4,928 s each on 4 vCPUs (AMD EPYC).", "r²SCAN relaxation of the glass in the DFT code, 6 runs (137 atoms): 368 to 1,154 s each on 16 vCPUs (AMD EPYC, Intel Xeon).", "levels of the glass in the DFT code, once with HSE06 and twice with dielectric-dependent PBE0, 6 runs (137 atoms): 830 to 1,463 s each on 16 vCPUs (AMD EPYC, Intel Xeon).", "melt and quench of the insulator on the channel with PET-MAD, 10 runs (325 atoms): 1,208 to 3,700 s each on 16 vCPUs (AMD EPYC).", "r²SCAN relaxation of the stack in the DFT code, 10 runs (415 atoms): 531 to 834 s each on 16 vCPUs (AMD EPYC)."]}